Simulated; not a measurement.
{"formula": "CeBiOSe2", "space_group": "P4/nmm", "property": "Bader charges", "method": {"name": "r²SCAN, with Bader's analysis of the density", "program": "our DFT code", "known_error": "In our tests on over 100 crystals, our DFT code's and VASP's mean charges of an element differed by 0.01 e in the median, and by about 0.3 e at most, in perchlorates, where our DFT code's match a calculation with all the electrons."}, "notes": ["Sites are numbered by element in the order of the structure's list, and are given only where an element's atoms differ by 0.05 e or more.", "A Bader charge is not an oxidation state: in a salt it's usually smaller, and in an alloy it also counts how the atoms share the space.", "Our own script averages the atoms' charges, and gives any maximum of the density on a bond between two like atoms of a non-metal or metalloid to those atoms.", "Electrons between the atoms, as in an electride, count as an atom's unless the density has a maximum there.", "The values leave out spin–orbit coupling.", "The remaining notes are on the crystal's structure and ground state.", "r²SCAN leaves the 4f electron of trivalent Ce at the Fermi level, which can make an insulator a metal. A partly filled 4f shell has several states in r²SCAN, and a calculation can end in one that is up to 0.1 eV per atom above the lowest.", "r²SCAN can give a metal moments that are too large, or that the real one lacks, and can choose the wrong order."], "caution": "The crystal's structure or ground state is in some doubt; see the notes after the results.", "values": {"mean_charges_e": {"Ce": 2.1, "Bi": 1.08, "O": -1.31, "Se": -0.93}, "charges_of_unlike_sites_e": {"Se1": -0.83, "Se2": -1.04}, "mean_basin_volumes_Å3": {"Ce": 19.0, "Bi": 24.6, "O": 12.6, "Se": 32.8}}, "structure": {"origin_choice": 2, "cell": {"a": 4.108, "c": 14.449}, "sites": [["Ce", "2c", 0.25, 0.25, 0.0826], ["Bi", "2c", 0.25, 0.25, 0.6297], ["O", "2a", 0.75, 0.25, 0], ["Se", "2c", 0.25, 0.25, 0.3934], ["Se", "2c", 0.25, 0.25, 0.8156]], "relaxed_in": "r²SCAN", "starting_structure": "a calculated one from the Alexandria database"}, "ground_state": {"method": "r²SCAN", "program": "our DFT code", "energy_above_hull_meV_per_atom": 5, "magnetic_order": "antiferromagnetic", "kind_of_order_is_decided_in_this_method": false}, "notes_on_the_results": {"notes": ["The remaining notes are on the crystal's structure and ground state.", "The magnetic order is undecided, since the lowest states are too close to rank with confidence.", "In its magnetic order, a distortion strains the crystal by up to 1.0%, which is averaged out in the structure that is given."]}, "run_times": {"this_property": ["Our DFT code, r²SCAN single point with Bader charges (20 atoms, 180 k-points, spin-polarised): 2.2 min on 16 vCPUs (Intel Xeon)."]}}